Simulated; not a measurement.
{"formula": "AuSn2P", "space_group": "R-3m", "property": "band gap", "method": {"name": "HSE06, without phonons or spin–orbit coupling, but for the values that name the coupling", "program": "dft", "known_error": "In our tests HSE06 closed several narrow gaps, of up to 0.3 eV, and an optical one of 0.75 eV. A zero can also be false where the real crystal has a lower symmetry."}, "values": {"band_gap_eV": 0.0, "band_gap_with_spin_orbit_eV": 0.0}, "structure": {"cell": {"a": 3.847, "c": 20.741}, "sites": [["Au", "3a", 0, 0, 0], ["Sn", "6c", 0, 0, 0.2466], ["P", "3b", 0, 0, 0.5]], "relaxed_in": "r²SCAN", "starting_structure": "a calculated one from the Alexandria database"}, "ground_state": {"method": "r²SCAN", "program": "dft", "energy_above_hull_meV_per_atom": 35, "band_gap_eV": 0.0, "band_gap_with_spin_orbit_eV": 0.0, "magnetic_order": "none"}, "notes_on_the_results": {"notes": ["When HSE06 is made self-consistent with spin–orbit coupling, there is still no gap."]}, "run_times": {"this_property": ["HSE06 single point with band energies (4 atoms, 196 k-points, bands at 5 k-points): 50 s on 16 vCPUs (AMD EPYC).", "r²SCAN+SOC single point with band energies (4 atoms, 338 k-points, with a search for the band edges over many further k-points): 16 s on 16 vCPUs (AMD EPYC).", "HSE06+SOC single point with band energies (4 atoms, 196 k-points, bands at 4 k-points): 2.5 min on 16 vCPUs (AMD EPYC).", "Together these used 58 vCPU-minutes."]}}